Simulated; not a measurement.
{"formula": "LaRh3Sb2", "space_group": "C2/m", "property": "relaxed structure and formation energy", "method": {"name": "r²SCAN", "program": "dft", "known_error": "On compounds other than oxides and halides in our tests, it missed measured formation enthalpies by 0.06 eV per atom and volumes by 1.6% on average. Its competing phases and elements may have used any of our builds. Put on one zero, their energies agreed within 0.13 meV per atom in nine of ten, but about one magnetic run in fifty ended in another state."}, "notes": ["A learned potential took the relaxation's first steps, and DFT finished it. No distortion of lower symmetry was looked for, except any that an order of spins or orbitals brings, so the crystal may be unstable against one.", "The values with spin–orbit coupling rest on a further run, with no atom moved. All the others leave it out.", "The hull is built from a list of measured and predicted phases of these elements, in the same method. Most of those were relaxed by a learned potential and then loosely by DFT, which in a few left the potential's cell as it was.", "In our tests the cohesive energies of 22 transition metals missed by 0.4 eV per atom on average, and a compound carries its elements' errors in proportion.", "The states at the Fermi level are averaged over about 0.1 eV.", "A label such as La1 counts that element's sites, in the structure's order.", "The formation energy is relative to double hcp La, fcc Rh and rhombohedral Sb.", "Our list of phases has no other structure of this formula, so none was compared."], "structure": {"cell": {"a": 17.272, "b": 4.227, "c": 10.328, "beta": 106.42}, "sites": [["La", "2a", 0, 0, 0], ["La", "4i", 0.1621, 0, 0.7058], ["Rh", "2d", 0, 0.5, 0.5], ["Rh", "4i", 0.0467, 0, 0.334], ["Rh", "4i", 0.2164, 0, 0.3905], ["Rh", "4i", 0.3228, 0, 0.0422], ["Rh", "4i", 0.3792, 0, 0.7996], ["Sb", "4i", 0.1935, 0, 0.1245], ["Sb", "4i", 0.3597, 0, 0.5455], ["Sb", "4i", 0.4643, 0, 0.2256]], "relaxed_in": "r²SCAN", "before_relaxation": {"source": "a calculated one from the Alexandria database", "space_group": "C2/m", "cell": {"a": 17.403, "b": 4.247, "c": 10.37, "beta": 106.75}, "sites": [["La", "2a", 0, 0, 0], ["La", "4i", 0.1619, 0, 0.7053], ["Rh", "2d", 0, 0.5, 0.5], ["Rh", "4i", 0.0456, 0, 0.3334], ["Rh", "4i", 0.216, 0, 0.3907], ["Rh", "4i", 0.3215, 0, 0.0405], ["Rh", "4i", 0.3805, 0, 0.8005], ["Sb", "4i", 0.1931, 0, 0.1249], ["Sb", "4i", 0.36, 0, 0.5446], ["Sb", "4i", 0.4629, 0, 0.224]]}}, "values": {"formation_energy_eV_per_atom": -0.821, "energy_above_hull_meV_per_atom": 0, "cohesive_energy_eV_per_atom": 5.05, "band_gap_eV": 0.0, "states_at_fermi_level_per_eV_per_atom": 0.31, "unenhanced_sommerfeld_coefficient_mJ_per_K2_per_mol_of_atoms": 0.74, "density_g_per_cm3": 9.52, "volume_Å3_per_atom": 20.09, "magnetic_order": "none", "formation_energy_with_spin_orbit_eV_per_atom": -0.817, "band_gap_with_spin_orbit_eV": 0.0, "states_at_fermi_level_with_spin_orbit_per_eV_per_atom": 0.32, "dimensions_of_bonding": 3, "is_polar": false, "nearest_neighbours_Å": {"Rh–Sb": 2.54, "La–Sb": 3.22}, "neighbours": {"La1": "6 Sb (2 at 3.22 and 4 at 3.33 Å) and 6 Rh (4 at 3.27 and 2 at 3.31 Å)", "La2": "6 Sb (2 at 3.26, 2 at 3.29 and 2 at 3.36 Å) and 11 Rh at 3.31 to 3.79 Å", "Rh1": "4 Sb (2 at 2.60 and 2 at 2.73 Å), 4 Rh at 2.97 Å and 4 La at 3.67 Å", "Rh2 and Rh5": "4 Sb at 2.55 to 2.79 Å, 5 Rh at 2.82 to 3.04 Å and 3 La at 3.27 to 3.79 Å [more Sb from 3.77 Å]", "Rh3": "4 Sb (1 at 2.54, 1 at 2.66 and 2 at 2.67 Å), 5 Rh (1 at 2.82, 2 at 3.04 and 2 at 3.07 Å) and 3 La (2 at 3.32 and 1 at 3.63 Å)", "Rh4": "4 Sb (1 at 2.60, 1 at 2.64 and 2 at 2.69 Å), 3 Rh (1 at 2.93 and 2 at 3.21 Å) and 5 La (2 at 3.31, 1 at 3.78 and 2 at 3.84 Å)", "Sb1": "6 Rh (1 at 2.60, 1 at 2.66 and 4 at 2.69 Å) and 3 La (1 at 3.22 and 2 at 3.36 Å)", "Sb2": "7 Rh at 2.54 to 2.74 Å, 1 Sb at 3.28 Å and 2 La at 3.29 Å", "Sb3": "5 Rh at 2.62 to 2.79 Å, 4 La (2 at 3.26 and 2 at 3.33 Å) and 1 Sb at 3.28 Å"}, "lowest_mixture_of_other_formulas": [{"formula": "La3Rh6Sb5", "space_group": "Pmmn", "share_of_atoms": 0.525, "formation_energy_eV_per_atom": -0.923, "structure_is_from": "Alexandria"}, {"formula": "La2Rh12Sb7", "space_group": "P-6", "share_of_atoms": 0.438, "formation_energy_eV_per_atom": -0.645, "structure_is_by_analogy": true}, {"formula": "LaRh2", "space_group": "Fd-3m", "share_of_atoms": 0.037, "formation_energy_eV_per_atom": -0.731, "structure_is_from": "the Materials Project"}], "energy_above_that_mixture_meV_per_atom": -28}, "notes_on_the_results": {"notes": ["The relaxed crystal is itself among the listed phases, one from Alexandria.", "No lower state came from starting with parallel spins."]}, "run_times": {"relaxation_and_ground_state": ["The learned potential PET-MAD, first guess at the structure, which DFT may not use (18 atoms): 18 s on 4 vCPUs (AMD EPYC).", "r²SCAN single point, 4 runs (18 atoms): from 43 s (36 k-points, spin-polarised) to 63 s (108 k-points, spin-polarised, light settings) on 4 vCPUs (Intel Xeon), summing to 3.4 min.", "r²SCAN single point (18 atoms, 108 k-points, spin-polarised, light settings): 3 s on one H100 GPU.", "r²SCAN relaxation (18 atoms, 120 k-points, 7 steps): 42 s on 16 vCPUs (AMD EPYC).", "r²SCAN single point with band energies (18 atoms, 144 k-points, bands at 204 k-points): 69 s on 16 vCPUs (Intel Xeon).", "r²SCAN single point with density of states (18 atoms, 60 k-points, 480-point k-mesh for the density of states): 55 s on 4 vCPUs (Intel Xeon 6975P-C).", "r²SCAN+SOC single point with density of states (18 atoms, 60 k-points, 480-point k-mesh for the density of states): 83 s on 16 vCPUs (AMD EPYC).", "Together these used 70 vCPU-minutes and 3 s of an H100."]}}